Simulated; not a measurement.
{"material": "amorphous Ta₆₁Mg₃₉ oxide", "family": "amorphous high-κ oxides", "design": {"base": "Ta", "second": "Mg", "second_percent": 39, "third": null, "third_percent": 0, "fourth": null, "fourth_percent": 0, "nitrogen": 0}, "nominal_atomic_percent": {"Mg": 13.38, "O": 65.69, "Ta": 20.93}, "method": "One cell of this glass, which learned potentials quenched from the melt and DFT then relaxed. One cell's values scatter about the glass's. Springs kept the hot anions from pairing. So fast a quench leaves more disorder than a real glass has, and the composition may really crystallise or unmix. VASP then calculated the cells in r²SCAN+rVV10 at one k-point, without spin. A cell counts as relaxed if no force is over 0.15 eV/Å. A learned potential proposes how the ions follow a strain or a field, and directions in which it slides are pinned. That can leave one cell's modulus a fifth too high. The moduli are Voigt's averages, an upper bound. Neighbours are counted within 1.32 times the cation's usual distance to its three nearest anions, and their means are over the cations. The mean bond length averages each kind of bond's median. The formation energy is from the elements' crystals and molecules, whose runs had their own cutoff and k-meshes, with no correction. The electrons' responses are plain r²SCAN's. The spectrum is of independent electrons on a finer mesh, with the empty bands raised by HSE06's shift. Tauc's line is fitted where α is 30,000 to 200,000 per cm, and no gap is given where it ends well below the cells' lowest transitions. The index is at 633 nm, from ε∞ in a finite field, with that spectrum's dispersion.", "check_against_measurements": {"summary": "Against measurements on dense films and bulk glasses of oxides and oxynitrides, this method's mean error, and its root-mean-square error in a change, were: density 1% low and 5% (45 cases); Young's modulus 18% low and 21% (29 cases); index 1% high and 3% (34 cases); dielectric constant κ 3% low and 37% (76 cases); Tauc gap 13% low and 23% (31 cases, and 1 with no value). Over amorphous materials of all sorts, they were 1% high and 2% for 50 bond lengths, and 1% high and 13% for 53 coordination numbers. No formation energy or thermal conductivity was compared.", "properties": {"density": {"bar": "met", "least_change_taken_as_resolved": "12%"}, "Young's modulus": {"bar": "missed, with an error in a change of 21% (23% among films), against a bar of 11% and 64% for predicting no change", "least_change_taken_as_resolved": "26%"}, "refractive index": {"bar": "missed, with an error in a change of 4.1% among films, against a bar of 3.5% and 19% for predicting no change", "least_change_taken_as_resolved": "7%"}, "dielectric constant κ": {"bar": "missed, with an error in a change of 37% (45% among films), against a bar of 15% and 90% for predicting no change", "least_change_taken_as_resolved": "57%"}, "Tauc gap": {"bar": "missed, with an error in a change of 23%, against a bar of 9% and 39% for predicting no change", "least_change_taken_as_resolved": "26%"}, "mean bond length": {"bar": "missed, with an error in a change of 2.7% among films, against a bar of 2% and 22% for predicting no change", "least_change_taken_as_resolved": "4%"}, "mean coordination number": {"bar": "missed, with an error in a change of 13% (15% among films), against a bar of 10% and 69% for predicting no change", "least_change_taken_as_resolved": "17%"}}}, "atoms_in_the_cell": {"Mg": 13, "O": 68, "Ta": 22}, "density_g_per_cm3": 7.016, "youngs_modulus_gpa": 116.134, "mean_coordination": 5.743, "mean_bond_length_angstrom": 2.018, "formation_energy_ev_per_atom": -3.049, "static_dielectric_constant": 15.839, "refractive_index": 2.014, "tauc_gap_ev": 4.871, "bulk_modulus_gpa": 93.424, "shear_modulus_gpa": 44.915, "electronic_dielectric_constant": 3.913, "hse06_gap_between_levels_at_gamma_ev": 4.796, "failures": [], "structure_from_the_learned_potential": {"cubic_cell_side_angstrom": 10.876, "positions_angstrom": {"Mg": [[2.511, 1.442, 0.191], [6.807, 6.88, 4.716], [10.514, 6.468, 10.186], [10.212, 1.843, 4.832], [9.049, 1.021, 1.632], [0.656, 7.308, 2.635], [3.805, 7.886, 3.874], [4.478, 4.454, 10.759], [9.668, 6.984, 6.903], [2.166, 6.105, 8.226], [7.555, 4.405, 0.696], [7.235, 0.605, 4.991], [4.944, 3.862, 7.487]], "O": [[8.244, 2.281, 5.274], [10.791, 10.684, 1.242], [9.006, 4.989, 6.889], [4.751, 2.352, 3.07], [7.358, 0.031, 0.865], [8.828, 6.641, 8.947], [0.423, 0.803, 6.517], [6.157, 0.421, 6.579], [2.019, 10.615, 10.157], [8.434, 0.639, 7.928], [10.683, 8.862, 3.483], [0.356, 0.51, 3.909], [2.466, 0.833, 2.086], [9.533, 2.482, 2.969], [7.066, 3.44, 7.488], [3.243, 7.85, 8.126], [4.002, 2.201, 7.502], [10.026, 2.664, 8.019], [8.144, 4.954, 4.132], [10.586, 6.049, 3.826], [1.619, 3.146, 7.121], [0.902, 4.177, 2.832], [3.133, 1.291, 4.971], [2.894, 9.796, 3.665], [3.631, 8.786, 10.653], [9.562, 8.306, 10.849], [7.609, 8.244, 3.145], [4.966, 0.113, 1.565], [3.369, 6.851, 2.029], [5.184, 8.452, 2.556], [8.874, 10.412, 5.626], [7.654, 9.362, 8.911], [5.761, 3.789, 4.955], [5.753, 4.578, 9.249], [6.56, 5.789, 6.61], [9.334, 4.82, 1.425], [3.124, 4.527, 4.379], [9.35, 1.703, 10.676], [10.781, 3.784, 5.204], [5.696, 10.693, 3.895], [0.337, 5.247, 8.753], [5.053, 7.735, 5.561], [3.933, 5.584, 7.376], [1.204, 2.882, 0.136], [2.654, 10.689, 7.632], [8.325, 4.109, 9.699], [6.4, 7.058, 8.739], [5.211, 9.197, 7.914], [6.725, 1.547, 9.401], [1.166, 7.889, 9.852], [0.987, 5.836, 6.448], [4.257, 2.391, 10.814], [8.52, 7.67, 5.445], [10.455, 10.36, 9.143], [2.03, 7.008, 4.177], [4.639, 6.585, 10.827], [8.184, 10.633, 3.24], [5.683, 4.771, 1.548], [10.511, 8.75, 6.974], [4.92, 0.032, 9.566], [7.306, 6.348, 0.395], [1.47, 8.694, 1.396], [2.6, 5.379, 10.342], [5.458, 6.092, 3.485], [6.936, 2.58, 1.01], [6.544, 8.561, 0.616], [0.821, 6.198, 0.967], [3.316, 4.106, 1.758]], "Ta": [[8.996, 9.042, 4.257], [5.653, 6.843, 1.482], [6.585, 9.825, 2.243], [7.312, 5.279, 8.447], [0.46, 9.578, 10.595], [1.634, 4.375, 1.046], [8.589, 2.255, 9.19], [4.667, 4.279, 3.291], [2.532, 1.484, 6.738], [4.974, 7.186, 7.326], [7.506, 3.924, 5.655], [1.371, 5.355, 4.632], [1.214, 10.339, 2.757], [10.87, 4.148, 7.259], [5.799, 1.372, 0.281], [9.727, 4.341, 3.116], [6.479, 10.771, 8.254], [4.01, 0.621, 3.369], [2.704, 7.224, 0.339], [3.558, 9.625, 8.965], [10.07, 10.496, 7.267], [7.842, 7.947, 10.133]]}}, "structure_relaxed_by_dft": {"cubic_cell_side_angstrom": 10.842, "positions_angstrom": {"Mg": [[2.47, 1.433, 0.177], [6.789, 6.85, 4.709], [10.474, 6.436, 10.172], [10.183, 1.87, 4.806], [9.031, 1.016, 1.63], [0.657, 7.286, 2.628], [3.792, 7.866, 3.867], [4.459, 4.427, 10.721], [9.709, 6.948, 6.857], [2.154, 6.063, 8.214], [7.526, 4.389, 0.687], [7.216, 0.61, 4.948], [4.937, 3.839, 7.476]], "O": [[8.225, 2.273, 5.256], [10.756, 10.666, 1.246], [8.976, 4.975, 6.889], [4.798, 2.339, 3.062], [7.338, 0.029, 0.848], [8.83, 6.634, 8.92], [0.432, 0.833, 6.487], [6.115, 0.447, 6.521], [2.001, 10.578, 10.109], [8.391, 0.637, 7.885], [10.682, 8.842, 3.482], [0.361, 0.542, 3.895], [2.471, 0.839, 2.075], [9.492, 2.498, 2.952], [7.068, 3.42, 7.488], [3.236, 7.8, 8.159], [4.006, 2.173, 7.522], [9.999, 2.619, 7.991], [8.1, 4.95, 4.124], [10.53, 6.057, 3.827], [1.642, 3.161, 7.105], [0.892, 4.185, 2.841], [3.154, 1.307, 4.953], [2.898, 9.762, 3.656], [3.634, 8.792, 10.67], [9.544, 8.293, 10.828], [7.599, 8.207, 3.141], [4.946, 0.088, 1.559], [3.371, 6.803, 2.011], [5.166, 8.409, 2.545], [8.832, 10.385, 5.607], [7.64, 9.338, 8.855], [5.722, 3.778, 4.976], [5.744, 4.564, 9.226], [6.54, 5.769, 6.607], [9.304, 4.85, 1.401], [3.097, 4.498, 4.376], [9.318, 1.674, 10.637], [10.745, 3.788, 5.207], [5.692, 10.641, 3.881], [0.345, 5.214, 8.764], [5.029, 7.71, 5.539], [3.914, 5.559, 7.36], [1.168, 2.87, 0.132], [2.644, 10.631, 7.582], [8.326, 4.105, 9.684], [6.4, 7.055, 8.71], [5.18, 9.162, 7.88], [6.681, 1.544, 9.343], [1.162, 7.859, 9.825], [0.933, 5.854, 6.452], [4.215, 2.376, 10.77], [8.481, 7.638, 5.458], [10.402, 10.32, 9.11], [2.022, 6.985, 4.155], [4.618, 6.579, 10.75], [8.182, 10.587, 3.226], [5.661, 4.757, 1.535], [10.491, 8.742, 6.907], [4.907, 0.017, 9.538], [7.272, 6.311, 0.344], [1.465, 8.667, 1.394], [2.598, 5.337, 10.31], [5.445, 6.062, 3.484], [6.903, 2.575, 0.96], [6.535, 8.524, 0.62], [0.823, 6.184, 0.967], [3.307, 4.068, 1.765]], "Ta": [[8.984, 8.998, 4.264], [5.62, 6.813, 1.463], [6.574, 9.787, 2.235], [7.317, 5.275, 8.441], [0.422, 9.54, 10.572], [1.626, 4.357, 1.039], [8.541, 2.247, 9.16], [4.647, 4.257, 3.289], [2.537, 1.479, 6.718], [4.965, 7.165, 7.307], [7.478, 3.912, 5.654], [1.353, 5.337, 4.633], [1.213, 10.307, 2.759], [10.836, 4.119, 7.261], [5.756, 1.35, 0.261], [9.683, 4.361, 3.097], [6.445, 10.739, 8.189], [4.007, 0.615, 3.35], [2.704, 7.212, 0.321], [3.52, 9.597, 8.96], [10.037, 10.486, 7.233], [7.813, 7.937, 10.088]]}}, "run_times": ["melt and quench on the learned potential PET-MAD-S 1.6 (with VASP's single points, to correct its pressure), 6 runs (96 to 103 atoms): 3,370 to 5,355 s each on 4 vCPUs (AMD EPYC, Intel Xeon).", "r²SCAN+rVV10 relaxation in VASP, 6 runs (96 to 103 atoms): 344 to 2,009 s each on 16 vCPUs (AMD EPYC, Intel Xeon).", "r²SCAN response to a field in VASP, 4 runs (96 to 103 atoms): 780 to 1,807 s each on 16 vCPUs (AMD EPYC, Intel Xeon).", "r²SCAN+rVV10 force constants in VASP, 4 runs (96 to 103 atoms): 432 to 883 s each on 16 vCPUs (AMD EPYC, Intel Xeon).", "r²SCAN+rVV10 elastic constants in VASP, 6 runs (96 to 103 atoms): 702 to 1,763 s each on 16 vCPUs (AMD EPYC, Intel Xeon).", "HSE06 levels in VASP, 4 runs (96 to 103 atoms): 175 to 391 s each on 16 vCPUs (AMD EPYC, Intel Xeon).", "r²SCAN optical spectrum in VASP, 4 runs (96 to 103 atoms): 365 to 618 s each on 16 vCPUs (AMD EPYC, Intel Xeon)."]}